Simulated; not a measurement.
{"formula": "Y5Ru2Te2", "space_group": "Cmcm", "property": "orbital make-up of the electronic states", "method": {"name": "r²SCAN+rVV10, with Löwdin's projections of the states", "program": "our DFT code", "known_error": "In our tests on 61 crystals, our DFT code and VASP agreed within 0.05 eV on a centre and 1 point on a share nine times in ten, but another choice of orbitals often changes a share by 10 to 60% of itself, and typically moves a centre by 0.1 eV, or by 0.3 for an early metal's d and 0.7 for a metal's p."}, "notes": ["Our DFT code projects the states on free atoms' orbitals, made orthogonal by Löwdin's method, and our own script averages over energy, so counts and shares are approximate.", "A shell's centre is the mean energy of the middle 80% of its filled states, over all its element's atoms, and its marks are the means around their 10% and 90% points. Its count includes its share of the bonds, so a formally empty shell has one too.", "Energies are from the Fermi level, and states are counted down to −12 eV, or −17 for Y 4d, Te 5s and Te 5p. A shell may have gaps between its marks, so its centre is a mean and needn't be a level. Weight in a distant band can pull a mark far out, and the centre too.", "Densities of states are of both spins, and are converged to about 5%, except beside narrow peaks and in dips. Those at the Fermi level are averaged over about 0.1 eV, so beside a steep edge they take in its tail.", "The rest of the states lies in shells that aren't named, such as most elements' outer s, or in no orbital, as between the atoms. Most metals' empty p shells aren't projected on, so their neighbours' counts and shares take in part of that weight.", "The d shell of Y is wide enough to take in part of the neighbours' states, so its weight in the filled states and at the Fermi level can be too high.", "These states are calculated without spin–orbit coupling, which would split Te 5p."], "caution": "The crystal's structure or ground state is in some doubt; see the notes after the results.", "values": {"filled_shells": {"Y 4d": {"electrons_per_atom": 2.0, "centre_eV": -2.05, "lower_mark_eV": -5.3, "upper_mark_eV": -0.3}, "Ru 4d": {"electrons_per_atom": 7.5, "centre_eV": -2.0, "lower_mark_eV": -3.2, "upper_mark_eV": -0.6}, "Te 5s": {"electrons_per_atom": 1.7, "centre_eV": -12.18, "lower_mark_eV": -12.6, "upper_mark_eV": -10.6}, "Te 5p": {"electrons_per_atom": 4.6, "centre_eV": -3.88, "lower_mark_eV": -5.1, "upper_mark_eV": -2.0}}, "states_at_the_fermi_level_per_eV_per_atom": 0.35, "mean_states_per_eV_per_atom_in_ranges_from_the_fermi_level": {"−1.5 to 0 eV": 0.82, "−0.3 to 0 eV": 0.59, "0 to 0.3 eV": 0.55, "0 to 1.5 eV": 0.74}, "shares_at_the_fermi_level_percent": {"Y 4d": 57, "Ru 4d": 16, "Te 5p": 5, "the rest": 21}, "states_at_the_fermi_level_per_eV_per_atom_of_its_element": {"Y 4d": 0.35, "Ru 4d": 0.25, "Te 5s": 0.006, "Te 5p": 0.085}}, "structure": {"cell": {"a": 3.954, "b": 15.532, "c": 15.112}, "sites": [["Y", "4c", 0, 0.1092, 0.25], ["Y", "8f", 0, 0.2422, 0.6282], ["Y", "8f", 0, 0.4642, 0.1232], ["Ru", "4c", 0, 0.3116, 0.25], ["Ru", "4c", 0, 0.9212, 0.25], ["Te", "8f", 0, 0.1182, 0.0375]], "relaxed_in": "r²SCAN+rVV10", "starting_structure": "a calculated one from the Open Quantum Materials Database"}, "ground_state": {"method": "r²SCAN+rVV10", "program": "our DFT code", "energy_above_hull_meV_per_atom": 32, "magnetic_order": "antiferromagnetic", "kind_of_order_is_decided_in_this_method": false}, "notes_on_the_results": {"notes": ["Within 1.5 eV of the Fermi level the density of states, per eV and atom and averaged over about 0.1 eV, is highest (1.54) at −0.75 eV. It stays above half of that from −1.08 to −0.53 eV. Within 1.5 eV of the Fermi level it is lowest (0.34) at +0.05 eV.", "The remaining notes are on the crystal's structure and ground state.", "Another structure of this formula, one from Alexandria in space group Cmce, lies 12 meV per atom below the crystal.", "The magnetic order is undecided, since the lowest states are too close to rank with confidence. DFT often gives a metal weak moments that the real one lacks, so this one's may not be real."]}, "run_times": {"this_property": ["Our DFT code, r²SCAN+rVV10 single point with density of states (36 atoms, 81 k-points, 425-point k-mesh for the density of states, spin-polarised): 16 min on 16 vCPUs (Intel Xeon).", "Our DFT code, r²SCAN+rVV10 single point with density of states (36 atoms, 81 k-points, 425-point k-mesh for the density of states, spin-polarised): 17 min on 32 vCPUs (Intel Xeon).", "Together these used 13 vCPU-hours."]}}